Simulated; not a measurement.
{"formula": "NaIO3", "space_group": "Pnma", "property": "infrared spectrum", "method": {"name": "r²SCAN, from the harmonic vibrations at Γ and the Born charges", "program": "dft", "known_error": "In our tests of r²SCAN on 200 measured infrared and Raman lines of 41 crystals, half of the frequencies were within 1.6% and nine in ten within 7%, soft ones worst, but no intensity was compared with a measurement."}, "notes": ["By symmetry, the optical modes are 7Ag + 5B1g + 7B2g + 5B3g, seen in Raman spectra alone; 9B1u + 7B2u + 9B3u, seen in infrared spectra alone; and 8Au, seen in neither.", "Only a few kinds of bond are examined in naming a mode's motion, so it may also stretch others.", "The lines are at their harmonic, transverse frequencies. Stability away from Γ wasn't calculated. Intensities are areas, averaged over directions and for a mole of the formula as it's written. A relative one has the largest as 100, and is null where symmetry forbids the line. Brackets give the direction of the field that is absorbed. Only the main shares of the kinetic energy are given.", "The values leave out spin–orbit coupling.", "The remaining notes are on the crystal's structure and ground state.", "The gap in r²SCAN is typically 20 to 30% too narrow, by our tests."], "caution": "Some of these results are doubtful; see the notes after them.", "structure": {"cell": {"a": 6.4, "b": 8.066, "c": 5.726}, "sites": [["Na", "4a", 0, 0, 0], ["I", "4c", 0.0108, 0.25, 0.4887], ["O", "4c", 0.0938, 0.25, 0.7904], ["O", "8d", 0.1654, 0.0823, 0.3643]], "relaxed_in": "r²SCAN", "starting_structure": "a measured one from the Crystallography Open Database"}, "values": {"infrared_active_lines": 25, "strongest_line_cm-1": 737, "its_intensity_km_per_mol": 507, "total_intensity_km_per_mol": 1806, "highest_polar_longitudinal_frequency_cm-1": 831, "lines": [{"frequency_cm-1": 63, "symmetry": "B2u (∥ b)", "relative_intensity": 19, "raman_active": false, "kinetic_energy": "O 72%, Na 19%", "motion": "turns IO₃ groups"}, {"frequency_cm-1": 67, "symmetry": "B3g", "relative_intensity": null, "raman_active": true, "kinetic_energy": "I 75%, O 25%", "motion": "shifts IO₃ groups"}, {"frequency_cm-1": 73, "symmetry": "Au", "relative_intensity": null, "raman_active": false, "kinetic_energy": "O 93%", "motion": "turns IO₃ groups"}, {"frequency_cm-1": 76, "symmetry": "B3u (∥ a)", "relative_intensity": 0, "raman_active": false, "kinetic_energy": "I 62%, O 24%", "motion": "shifts IO₃ groups"}, {"frequency_cm-1": 76, "symmetry": "B1g", "relative_intensity": null, "raman_active": true, "kinetic_energy": "I 76%, O 24%", "motion": "shifts IO₃ groups"}, {"frequency_cm-1": 80, "symmetry": "Au", "relative_intensity": null, "raman_active": false, "kinetic_energy": "I 74%, O 20%", "motion": "shifts IO₃ groups"}, {"frequency_cm-1": 87, "symmetry": "B1u (∥ c)", "relative_intensity": 0, "raman_active": false, "kinetic_energy": "I 70%, O 17%", "motion": "shifts IO₃ groups"}, {"frequency_cm-1": 97, "symmetry": "Ag", "relative_intensity": null, "raman_active": true, "kinetic_energy": "I 77%, O 23%", "motion": "shifts IO₃ groups"}, {"frequency_cm-1": 97, "symmetry": "B2g", "relative_intensity": null, "raman_active": true, "kinetic_energy": "I 79%, O 21%", "motion": "shifts IO₃ groups"}, {"frequency_cm-1": 116, "symmetry": "Ag", "relative_intensity": null, "raman_active": true, "kinetic_energy": "I 66%, O 34%", "motion": "shifts IO₃ groups"}, {"frequency_cm-1": 136, "symmetry": "B2g", "relative_intensity": null, "raman_active": true, "kinetic_energy": "I 83%, O 17%", "motion": "shifts IO₃ groups"}, {"frequency_cm-1": 139, "symmetry": "B2u (∥ b)", "relative_intensity": 7, "raman_active": false, "kinetic_energy": "O 66%, Na 34%", "motion": "turns IO₃ groups"}, {"frequency_cm-1": 139, "symmetry": "Au", "relative_intensity": null, "raman_active": false, "kinetic_energy": "Na 53%, O 41%"}, {"frequency_cm-1": 166, "symmetry": "Ag", "relative_intensity": null, "raman_active": true, "kinetic_energy": "O 80%, I 20%", "motion": "turns IO₃ groups"}, {"frequency_cm-1": 168, "symmetry": "B3u (∥ a)", "relative_intensity": 10, "raman_active": false, "kinetic_energy": "O 59%, Na 31%", "motion": "turns IO₃ groups"}, {"frequency_cm-1": 178, "symmetry": "Au", "relative_intensity": null, "raman_active": false, "kinetic_energy": "Na 90%"}, {"frequency_cm-1": 181, "symmetry": "B2u (∥ b)", "relative_intensity": 2, "raman_active": false, "kinetic_energy": "Na 90%"}, {"frequency_cm-1": 188, "symmetry": "B1u (∥ c)", "relative_intensity": 2, "raman_active": false, "kinetic_energy": "O 46%, Na 44%"}, {"frequency_cm-1": 191, "symmetry": "B1u (∥ c)", "relative_intensity": 5, "raman_active": false, "kinetic_energy": "Na 97%"}, {"frequency_cm-1": 193, "symmetry": "B3u (∥ a)", "relative_intensity": 0, "raman_active": false, "kinetic_energy": "Na 83%"}, {"frequency_cm-1": 195, "symmetry": "Au", "relative_intensity": null, "raman_active": false, "kinetic_energy": "Na 92%"}, {"frequency_cm-1": 198, "symmetry": "B1g", "relative_intensity": null, "raman_active": true, "kinetic_energy": "O 99%", "motion": "turns IO₃ groups"}, {"frequency_cm-1": 200, "symmetry": "B1u (∥ c)", "relative_intensity": 5, "raman_active": false, "kinetic_energy": "Na 82%"}, {"frequency_cm-1": 205, "symmetry": "B2g", "relative_intensity": null, "raman_active": true, "kinetic_energy": "O 94%", "motion": "turns IO₃ groups"}, {"frequency_cm-1": 207, "symmetry": "B2u (∥ b)", "relative_intensity": 5, "raman_active": false, "kinetic_energy": "Na 92%"}, {"frequency_cm-1": 212, "symmetry": "B3u (∥ a)", "relative_intensity": 0, "raman_active": false, "kinetic_energy": "Na 81%"}, {"frequency_cm-1": 215, "symmetry": "B3g", "relative_intensity": null, "raman_active": true, "kinetic_energy": "O 98%", "motion": "turns IO₃ groups"}, {"frequency_cm-1": 227, "symmetry": "B3u (∥ a)", "relative_intensity": 0, "raman_active": false, "kinetic_energy": "Na 70%, O 25%"}, {"frequency_cm-1": 232, "symmetry": "B1g", "relative_intensity": null, "raman_active": true, "kinetic_energy": "O 95%", "motion": "turns IO₃ groups"}, {"frequency_cm-1": 232, "symmetry": "Au", "relative_intensity": null, "raman_active": false, "kinetic_energy": "Na 54%, O 45%"}, {"frequency_cm-1": 237, "symmetry": "B2u (∥ b)", "relative_intensity": 4, "raman_active": false, "kinetic_energy": "Na 51%, O 47%"}, {"frequency_cm-1": 245, "symmetry": "B1u (∥ c)", "relative_intensity": 8, "raman_active": false, "kinetic_energy": "Na 51%, O 47%"}, {"frequency_cm-1": 255, "symmetry": "B3g", "relative_intensity": null, "raman_active": true, "kinetic_energy": "O 97%", "motion": "turns IO₃ groups"}, {"frequency_cm-1": 326, "symmetry": "B1u (∥ c)", "relative_intensity": 13, "raman_active": false, "kinetic_energy": "O 91%", "motion": "bends IO₃ groups"}, {"frequency_cm-1": 331, "symmetry": "B3g", "relative_intensity": null, "raman_active": true, "kinetic_energy": "O 94%", "motion": "bends IO₃ groups"}, {"frequency_cm-1": 337, "symmetry": "B1g", "relative_intensity": null, "raman_active": true, "kinetic_energy": "O 97%", "motion": "bends IO₃ groups"}, {"frequency_cm-1": 338, "symmetry": "Ag", "relative_intensity": null, "raman_active": true, "kinetic_energy": "O 89%", "motion": "bends IO₃ groups"}, {"frequency_cm-1": 344, "symmetry": "Au", "relative_intensity": null, "raman_active": false, "kinetic_energy": "O 94%", "motion": "bends IO₃ groups"}, {"frequency_cm-1": 347, "symmetry": "B3u (∥ a)", "relative_intensity": 1, "raman_active": false, "kinetic_energy": "O 85%", "motion": "bends IO₃ groups"}, {"frequency_cm-1": 349, "symmetry": "B2u (∥ b)", "relative_intensity": 16, "raman_active": false, "kinetic_energy": "O 94%", "motion": "bends IO₃ groups"}, {"frequency_cm-1": 360, "symmetry": "B2g", "relative_intensity": null, "raman_active": true, "kinetic_energy": "O 95%", "motion": "bends IO₃ groups"}, {"frequency_cm-1": 365, "symmetry": "B3u (∥ a)", "relative_intensity": 37, "raman_active": false, "kinetic_energy": "O 83%", "motion": "bends IO₃ groups"}, {"frequency_cm-1": 380, "symmetry": "Ag", "relative_intensity": null, "raman_active": true, "kinetic_energy": "O 94%", "motion": "bends IO₃ groups"}, {"frequency_cm-1": 398, "symmetry": "B1u (∥ c)", "relative_intensity": 1, "raman_active": false, "kinetic_energy": "O 86%", "motion": "bends IO₃ groups"}, {"frequency_cm-1": 406, "symmetry": "B2g", "relative_intensity": null, "raman_active": true, "kinetic_energy": "O 93%", "motion": "bends IO₃ groups"}, {"frequency_cm-1": 737, "symmetry": "B2u (∥ b)", "relative_intensity": 100, "raman_active": false, "kinetic_energy": "O 89%", "motion": "stretches I–O antisymmetrically"}, {"frequency_cm-1": 738, "symmetry": "Au", "relative_intensity": null, "raman_active": false, "kinetic_energy": "O 89%", "motion": "stretches I–O antisymmetrically"}, {"frequency_cm-1": 744, "symmetry": "B3g", "relative_intensity": null, "raman_active": true, "kinetic_energy": "O 87%", "motion": "stretches I–O antisymmetrically"}, {"frequency_cm-1": 749, "symmetry": "B2g", "relative_intensity": null, "raman_active": true, "kinetic_energy": "O 89%", "motion": "stretches I–O"}, {"frequency_cm-1": 755, "symmetry": "Ag", "relative_intensity": null, "raman_active": true, "kinetic_energy": "O 90%", "motion": "stretches I–O"}, {"frequency_cm-1": 758, "symmetry": "B1u (∥ c)", "relative_intensity": 93, "raman_active": false, "kinetic_energy": "O 86%", "motion": "stretches I–O antisymmetrically"}, {"frequency_cm-1": 776, "symmetry": "B3u (∥ a)", "relative_intensity": 18, "raman_active": false, "kinetic_energy": "O 92%", "motion": "stretches I–O symmetrically"}, {"frequency_cm-1": 778, "symmetry": "Ag", "relative_intensity": null, "raman_active": true, "kinetic_energy": "O 90%", "motion": "stretches I–O"}, {"frequency_cm-1": 783, "symmetry": "B1g", "relative_intensity": null, "raman_active": true, "kinetic_energy": "O 86%", "motion": "stretches I–O antisymmetrically"}, {"frequency_cm-1": 788, "symmetry": "B3u (∥ a)", "relative_intensity": 4, "raman_active": false, "kinetic_energy": "O 87%", "motion": "stretches I–O antisymmetrically"}, {"frequency_cm-1": 791, "symmetry": "B2g", "relative_intensity": null, "raman_active": true, "kinetic_energy": "O 91%", "motion": "stretches I–O"}, {"frequency_cm-1": 798, "symmetry": "B1u (∥ c)", "relative_intensity": 4, "raman_active": false, "kinetic_energy": "O 92%", "motion": "stretches I–O symmetrically"}]}, "ground_state": {"method": "r²SCAN", "program": "dft", "energy_above_hull_meV_per_atom": 0, "magnetic_order": "none"}, "notes_on_the_results": {"notes": ["The second strongest line, at 758 cm⁻¹, is 93% as strong as the strongest, so a small error could make them change places.", "The Born charges, as means over directions and each element's atoms, are 1.15 for Na, 3.23 for I and −1.46 for O. A line's dipole needn't follow from the mean Born charges, since their principal values run from 2.44 to 3.97 for I and from −2.28 to −0.86 for O."]}, "run_times": {"this_property": ["r²SCAN DFPT Γ-point phonons, permittivity and Born charges with their ground state (20 atoms, 36 k-points, further k-points of its own for the field's response): 40 s on 16 vCPUs (AMD EPYC)."]}}